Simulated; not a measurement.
{"formula": "Sc2CoNiAl", "space_group": "Imm2", "property": "electron–phonon coupling and superconductivity", "method": {"name": "Harmonic phonons and their coupling to the electrons by linear response in r²SCAN, without spin–orbit coupling, and then the isotropic Eliashberg equations, with an assumed μ* of 0.13, the conventional value (arXiv:cond-mat/9604124), which we take at the phonons' root mean square energy", "program": "dft", "known_error": "In our tests on 39 superconductors it gave 0.3 to 5.5 times the measured transition temperature, and typically 1.3 times, on 20 its λ was typically 1.5 times the value inferred from experiment, and a few metals that hardly superconduct, or don't, got transitions of up to 12 K."}, "notes": ["The mesh of phonons stands for a supercell 11 Å wide. The electrons' smearing of 0.4 eV, with which the phonons were calculated, can hide a weak charge-density wave. For the sums over the Fermi surface, the phonons and their coupling were interpolated onto a much denser mesh.", "Our own script gets the gap at 0 K, which is Δ and not 2Δ, from the isotropic transition by Mitrović's fit, the coherence length from that gap, and the penetration depth from λ and the plasma energy, as means over directions for a crystal without defects.", "The remaining notes are on the crystal's structure and ground state.", "r²SCAN puts the magnetic metals Cr, Fe and Co too low in energy beside many of their compounds, so one that has been made can seem unstable, most of all where that element is among its competing phases."], "caution": "Some of these results are doubtful; see the notes after them.", "structure": {"cell": {"a": 4.01, "b": 7.58, "c": 5.202}, "sites": [["Sc", "4d", 0, 0.2966, 0], ["Co", "2a", 0, 0, 0.2767], ["Ni", "2a", 0, 0, 0.7339], ["Al", "2b", 0, 0.5, 0.5076]], "relaxed_in": "r²SCAN", "starting_structure": "a calculated one from the Open Quantum Materials Database"}, "values": {"electron_phonon_coupling_lambda": 0.41, "lambda_by_the_element_that_moves": {"Sc": 0.17, "Co": 0.1, "Ni": 0.09, "Al": 0.05}, "three_lowest_branches_share_of_lambda_percent": 27, "most_strongly_coupled_share_of_the_zone_that_gives_half_of_lambda_percent": 44, "superconducting_temperature_K": 0.42, "superconducting_temperature_at_other_mu_star_K": {"0.10": 0.97, "0.16": 0.14}, "superconducting_temperature_anisotropic_K": 0.54, "superconducting_temperature_by_mcmillans_formula_K": 0.48, "superconducting_temperature_by_allen_and_dynes_formula_K": 0.48, "superconducting_gap_meV": 0.064, "london_penetration_depth_nm": 54, "coherence_length_nm": 950, "sommerfeld_coefficient_with_phonon_enhancement_mJ_per_K2_per_mol_of_formula_units": 11, "states_of_both_spins_at_fermi_level_per_eV_per_atom": 0.67, "plasma_energy_eV": 4.3, "root_mean_square_fermi_speed_1e6_m_per_s": 0.41, "coupling_weighted_logarithmic_mean_phonon_energy_meV": 20, "coupling_weighted_root_mean_square_phonon_energy_meV": 22, "lambda_times_mean_square_phonon_energy_meV2": 200, "phonon_energy_below_which_half_of_lambda_lies_meV": 21, "highest_phonon_energy_meV": 45}, "ground_state": {"method": "r²SCAN", "program": "dft", "energy_above_hull_meV_per_atom": 32, "magnetic_order": "none"}, "notes_on_the_results": {"notes": ["The anisotropic transition temperature is from equations that let the gap vary over the Fermi surface, and follow the density of states away from the Fermi level. At a quarter of that temperature, the middle 90% of the states at the Fermi level have gaps of 0.052 to 0.109 meV, a spread of 76% of their mean. With a transition under 1 K, that spread is unsure, and isn't among the values.", "With an eighth of the points on the mesh for the Fermi surface, λ comes out within 1%, and the transition within 0.1 K. The full mesh's density of states is within 3% of the converged one. The phonons' own mesh wasn't refined. At q = (0, 0.5, 0.5) and q = (0.5, 0.5, 0) in the reciprocal axes of the cell that is given, where a distortion would double the primitive cell, the phonons are merely interpolated, so an instability there could be missed."]}, "run_times": {"this_property": ["r²SCAN single point, 2 runs (5 atoms): 9 s (128 k-points) and 32 s (1,152 k-points) on 4 vCPUs (Intel Xeon).", "r²SCAN relaxation (5 atoms, 576 k-points, 2 steps): 20 s on 4 vCPUs (Intel Xeon).", "r²SCAN DFPT electron–phonon coupling with its ground state, Boltzmann resistivity and Eliashberg equations (5 atoms, 432 k-points, 16-point q-mesh, 8,192-point fine k- and q-mesh): 53 min on 60 vCPUs (Intel Xeon).", "Together these used 53 vCPU-hours."]}}